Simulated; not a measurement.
{"formula": "In2AlSb3", "space_group": "I-4m2", "property": "point defect", "of": {"defect": "Sb vacancy", "site": ["Sb", "2c", 0, 0.5, 0.25]}, "method": {"name": "r²SCAN+rVV10 supercell at one k-point, searched from several starting structures in PBEsol, corrected for its size, and set against HSE06's band edges", "program": "VASP 6.6.1, with our DFT code for the band edges and the permittivity, and pydefect 0.10.1 for the correction", "known_error": "Seven anion vacancies' levels were 0.6 eV from measured ones on average; formation energies were 0.5 eV off for Schottky and Frenkel pairs, nearly all in halides, and a like calculation of neutral oxygen vacancies was 0.8 eV off."}, "notes": ["Charges from +3 to −3 were calculated, in a supercell of 54 atoms whose images lie 13.6 Å apart. There, at one mean-value k-point, away from Γ, VASP relaxed 20 defect structures with PBEsol, and then, with r²SCAN+rVV10, the best at each charge that the defect held. A relaxation stops, often at its first step in the second functional, once it is predicted to gain under 4 meV more in the first or 8 meV in the second, and that gain is counted. One that runs out of steps may have up to 50 meV left. The size correction (after Kumagai and Oba) uses a static permittivity of 14.4 to 14.7 by axis. Of two sites it is on the one that is lowest at a charge of +3, by 0.30 eV in PBEsol. Its other charges were started only there, and on another site its levels may differ.", "The remaining notes are on the crystal's structure and ground state.", "Without spin–orbit coupling, a narrow gap in r²SCAN+rVV10 of a compound of Sb, Te, Hg or Tl can be too wide as well as too narrow.", "With spin–orbit coupling a gap in r²SCAN+rVV10 is usually too narrow, so it needn't be nearer the real one than the gap without."], "caution": "Some of these results are doubtful; see the notes after them.", "values": {"host_band_gap_eV": 0.94, "stable_charges": [1, -1, -3], "further_charges_may_be_stable": true, "transition_levels": [{"charges": "+1/-1", "above_valence_band_eV": 0.25, "below_conduction_band_eV": 0.68}, {"charges": "-1/-3", "above_valence_band_eV": 0.91, "below_conduction_band_eV": 0.03}], "formation_energy_with_fermi_level_at_valence_band_top_eV": {"+1": 1.84, "0": 2.16, "-1": 2.35, "-2": 3.26, "-3": 4.16}, "formation_energy_with_fermi_level_in_mid_gap_eV": 1.88, "growth_for_these_energies": {"favours_the_defect": "most", "chemical_potentials_from_elements_at_0_K_eV": {"Sb": -0.4}, "in_equilibrium_with": ["the phases into which the crystal would decompose, in its place", "elemental In", "solid InAlSb₂ from Alexandria"]}, "opposite_growth": {"chemical_potentials_from_elements_at_0_K_eV": {"Sb": 0.0}, "in_equilibrium_with": ["the phases into which the crystal would decompose, in its place", "elemental Sb"], "adds_to_formation_energy_eV": 0.4}, "capture_of_a_carrier": {"charge_before": 1, "captures": "electron", "zero_phonon_line_eV": 0.62, "relaxation_energy_eV": 0.41, "mean_phonon_energy_meV": 9, "huang_rhys_factor": 47.1, "classical_barrier_to_nonradiative_capture_eV": 0.03, "emission_peak_if_radiative_eV": null, "emission_width_at_300_K_eV": null}}, "structure": {"cell": {"a": 4.519, "c": 19.214}, "sites": [["In", "4e", 0, 0, 0.3365], ["Al", "2a", 0, 0, 0], ["Sb", "2c", 0, 0.5, 0.25], ["Sb", "4f", 0, 0.5, 0.5762]], "relaxed_in": "r²SCAN+rVV10", "starting_structure": "a calculated one, made by putting other elements into a structure from the Materials Project or the Crystallography Open Database and relaxing it with the learned potential PET-OMat"}, "ground_state": {"method": "r²SCAN+rVV10", "program": "our DFT code", "energy_above_hull_meV_per_atom": 8, "magnetic_order": "none"}, "notes_on_the_results": {"notes": ["Aligned by the mean electrostatic potential, HSE06's valence-band top lies 0.15 eV below r²SCAN+rVV10's, and its conduction-band bottom 0.10 eV above r²SCAN+rVV10's, whose gap is 0.69 eV with the supercell's settings. These values leave out spin–orbit coupling, which narrows the ground state's gap by 0.21 eV. Unless it is said below, a deep level stays put while those edges move, so its depth changes by that edge's shift.", "The level (+1/−1) takes more than one electron at once, but there the charge 0 lies 0.06 eV higher, so near that a negative U isn't shown. The level (−1/−3) takes more than one electron at once, but there the charge −2 lies 0.00 eV higher, so near that a negative U isn't shown.", "At a charge of +1, its 4 nearest In (at first 2.80 Å away) move by up to 0.6 Å outwards and 0.5 Å inwards. At a charge of −1, its 4 nearest In (at first 2.80 Å away) move about 0.5 Å inwards. At a charge of −3, its 4 nearest In (at first 2.80 Å away) move about 0.75 Å inwards.", "These energies put the crystal 8 meV per atom above its competing phases of other formulas, which is within the functional's error, so it is taken as level with them, which narrows the chemical potentials' range or fixes them.", "At a charge of +1 the defect can capture an electron from the conduction-band bottom, which frees 0.62 eV. The atoms then move, by 12.7 amu^½ Å in mass-weighted distance, and give 0.41 eV to phonons, so the emission peaks at 0.21 eV. By the forces that set off that motion, the phonons' mean energy is 9 meV, and so the Huang–Rhys factor is 47. That makes the band 0.14 eV wide at half its height in the cold, and 0.35 eV at 300 K. The two states' parabolas cross 0.03 eV up, which is the classical barrier to capture without light. Any error in HSE06's gap passes into these energies. This capture is at the level (+1/0), 0.32 eV above the valence-band top and 0.62 eV below the conduction-band bottom. That isn't among the levels above, since the state at a charge of 0 misses being stable by 0.06 eV where it comes nearest. In that state, with one unpaired electron and 47% of the atoms' spin on two In, its 4 nearest In (at first 2.80 Å away) move by up to 0.3 Å outwards and 0.7 Å inwards. Stiff modes rule the phonons' mean energy, so the Huang–Rhys factor is a lower bound. By these energies so much of what the capture frees goes to phonons that it would hardly give light, so its peak and width are only for information. In our tests in GaN, this method's emission peaks were 0.15 to 0.9 eV too low.", "That near the conduction-band bottom, and at so high a charge, (−1/−3) may not lie in the gap at all, given the error of the correction for the cell's size.", "The level (−1/−3) lies inside r²SCAN's own conduction band, and would leave the gap if it moved with that edge to HSE06's."]}, "run_times": {"this_property": ["Our DFT code, r²SCAN single point, 2 runs (6 atoms): 7 s (75 k-points) and 12 s (243 k-points) on 4 vCPUs (AMD EPYC).", "Our DFT code, r²SCAN single point with band energies, 3 runs (6 atoms, 147 k-points): from 7 s (bands at 4 k-points) to 18 s (bands at 65 k-points) on 4 vCPUs (AMD EPYC), summing to 33 s.", "Our DFT code, HSE06 single point (6 atoms, 72 k-points): 26 s on 16 vCPUs (AMD EPYC).", "Our DFT code, r²SCAN DFPT Γ-point phonons, permittivity and Born charges with their ground state (6 atoms, 243 k-points, further k-points of its own for the field's response): 49 s on 16 vCPUs (AMD EPYC).", "pydefect, finite-size charge corrections, 22 runs: 2 to 5 s each on 4 vCPUs, summing to 62 s.", "Its runs, timed or not, include those on the perfect crystal, and any on an element, but not those behind its hull of competing phases."]}}